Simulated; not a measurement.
{"formula": "MnSe5", "space_group": "P2/m", "property": "altermagnetism and spin splitting", "method": {"name": "r²SCAN+rVV10", "program": "dft", "known_error": "Its classing of a given order agreed with a second analysis for all 137 antiferromagnets in our tests, so it is as sure as the calculated order and structure."}, "notes": ["The remaining notes are on the crystal's structure and ground state.", "Without a U, the gap in r²SCAN+rVV10 of a compound with moments on an open d shell can be several times too narrow.", "r²SCAN+rVV10 can choose the wrong magnetic order, or give one to a crystal that really has none."], "structure": {"cell": {"a": 6.347, "b": 3.623, "c": 5.902, "beta": 91}, "sites": [["Mn", "1a", 0, 0, 0], ["Se", "1e", 0.5, 0.5, 0], ["Se", "2m", 0.3161, 0, 0.252], ["Se", "2n", 0.1472, 0.5, 0.7596]], "relaxed_in": "r²SCAN+rVV10", "starting_structure": "a calculated one from the Alexandria database"}, "values": {"is_altermagnet": false, "largest_spin_moment_within_a_sphere_μB": 3.12}, "ground_state": {"method": "r²SCAN+rVV10", "program": "dft", "energy_above_hull_meV_per_atom": 102, "magnetic_order": "antiferromagnetic"}, "notes_on_the_results": {"notes": ["In the calculated order, spins are parallel out to 5.90 Å, and opposed in all of the Mn–Mn pairs at 6.35 Å and in none at 6.92 Å. The real crystal's pattern can be another.", "It isn't an altermagnet, since a translation takes one spin's atoms to the other's, which makes the two spins' bands the same at every k-point. None of the orders that were searched is one."]}}